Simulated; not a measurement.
{"formula": "Cu2C5NH4SBr", "space_group": "Pc", "property": "electronic permittivity and Born charges", "method": {"name": "HSE06 perturbation theory, with the ions held, on the structure from r²SCAN", "program": "dft", "known_error": "In our tests of HSE06 on 19 crystals without moments, the electronic permittivity was typically 2% from the measured one, and at worst 35% too low, but no tested crystal was molecular or hydrogen-bonded."}, "notes": ["The indices and the reflectance, at normal incidence, hold well below the gap and above the vibrations, and the polarisability is by Clausius and Mossotti's relation. A single permittivity is a mean over directions, and the single index and the reflectance follow from the mean electronic permittivity. The principal indices are listed lowest first, and the birefringence is their spread.", "Tensors have x along a and y in the plane of a and b, and a Born tensor is that of the atom at its site's listed position, with a row for each direction of the field. An element's sites are numbered in the structure's order.", "The structure's stability wasn't tested in HSE06.", "The remaining notes are on the crystal's structure and ground state.", "r²SCAN binds monovalent Cu in halides too weakly against divalent Cu and the metal, by 0.3 to 0.5 eV for each Cu atom in our tests against measurement. So it makes the real CuCl, CuBr and CuI unstable, and halides with less Cu too stable.", "r²SCAN puts Cu's and Ag's filled d levels too high, so such a compound's gap is typically 0.6 to 1.1 eV too narrow, and can close."], "values": {"electronic_permittivity": 3.82, "refractive_index": 1.96, "principal_refractive_indices": [1.819, 1.952, 2.086], "birefringence": 0.267, "reflectance_below_the_gap": 0.105, "electronic_polarisability_Å3_per_formula_unit": 21.0, "electronic_permittivity_tensor": [[3.49, 0, -0.24], [0, 4.35, 0], [-0.24, 0, 3.63]], "born_charges_e": [{"site": "N", "mean": -0.7, "tensor": [[-0.47, -0.01, 0.09], [0.01, -1.07, -0.07], [0.1, -0.15, -0.57]]}, {"site": "H1", "mean": 0.16, "tensor": [[0.15, -0.02, 0.02], [-0.01, 0.2, -0.01], [0.04, 0, 0.12]]}, {"site": "H2", "mean": 0.1, "tensor": [[0.1, -0.01, 0.07], [-0.01, 0.11, 0.03], [0.09, -0.01, 0.08]]}, {"site": "H3", "mean": 0.11, "tensor": [[0.12, 0.02, 0.08], [0, 0.13, -0.06], [0.1, -0.07, 0.08]]}, {"site": "H4", "mean": 0.16, "tensor": [[0.18, 0.03, -0.05], [0.05, 0.11, -0.09], [-0.03, -0.01, 0.19]]}, {"site": "Cu1", "mean": 0.85, "tensor": [[1.11, 0.04, -0.04], [-0.02, 0.6, -0.21], [0, -0.19, 0.84]]}, {"site": "Cu2", "mean": 0.65, "tensor": [[0.49, 0.09, 0.03], [0.02, 0.51, -0.33], [-0.01, -0.54, 0.96]]}, {"site": "C1", "mean": -0.47, "tensor": [[-0.08, -0.21, 0.09], [-0.23, -0.89, 0.51], [0.14, 0.57, -0.43]]}, {"site": "C2", "mean": 0.33, "tensor": [[0.1, -0.12, -0.08], [0.13, 0.69, -0.15], [-0.14, 0.43, 0.21]]}, {"site": "C3", "mean": -0.46, "tensor": [[-0.06, -0.22, -0.03], [-0.12, -1.28, 0], [-0.07, 0.18, -0.05]]}, {"site": "C4", "mean": 0.34, "tensor": [[0.08, 0.11, -0.02], [-0.21, 0.75, 0.44], [-0.05, -0.17, 0.2]]}, {"site": "C5", "mean": 0.55, "tensor": [[-0.29, -0.03, -0.1], [0.02, 1.75, -0.62], [-0.14, -0.44, 0.2]]}, {"site": "S", "mean": -0.46, "tensor": [[-0.22, -0.1, -0.13], [0, -0.74, 0.56], [-0.08, 0.4, -0.41]]}, {"site": "Br", "mean": -1.17, "tensor": [[-1.21, 0.01, 0.07], [-0.02, -0.86, -0.24], [0.03, -0.26, -1.43]]}]}, "structure": {"cell": {"a": 3.937, "b": 7.891, "c": 11.72, "beta": 94.22}, "sites": [["N", "2a", 0, 0.2384, 0], ["H", "2a", 0.173, 0.3768, 0.3935], ["H", "2a", 0.2015, 0.315, 0.8509], ["H", "2a", 0.7372, 0.4905, 0.2074], ["H", "2a", 0.7903, 0.1913, 0.1537], ["Cu", "2a", 0.0133, 0.0076, 0.4692], ["Cu", "2a", 0.4612, 0.1301, 0.6661], ["C", "2a", 0.084, 0.4689, 0.453], ["C", "2a", 0.1012, 0.3596, 0.9293], ["C", "2a", 0.8431, 0.4577, 0.1276], ["C", "2a", 0.8717, 0.2898, 0.0976], ["C", "2a", 0.9552, 0.417, 0.5552], ["S", "2a", 0.946, 0.2024, 0.5991], ["Br", "2a", 0.4595, 0.0547, 0.328]], "relaxed_in": "r²SCAN", "starting_structure": "a measured one from the Crystallography Open Database"}, "ground_state": {"method": "r²SCAN", "program": "dft", "energy_above_hull_meV_per_atom": 233, "magnetic_order": "none"}, "run_times": {"this_property": ["HSE06 single point (28 atoms, 16 k-points): 57 s on 16 vCPUs (Intel Xeon).", "HSE06 DFPT permittivity and Born charges with their ground state (28 atoms, 16 k-points, further k-points of its own for the field's response): 3.7 min on 32 vCPUs (Intel Xeon).", "Together these used 2.2 vCPU-hours."]}}